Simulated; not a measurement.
{"molecule": "PtF", "what": "How platinum monofluoride ionises, takes up an electron and breaks into ions, in the gas", "formula": "FPt", "about": "Each species is calculated as one molecule in vacuum, in its lowest form found. Molecules are chosen to fill series, and some have never been made.", "series": ["The ions of MF, in the gas", "The ions of PtX, in the gas", "The ions of PtFₙ, in the gas", "Ions by the loss of F from MF, in the gas", "Ions by the loss of X from PtX, in the gas", "Ions by the loss of F from PtFₙ, in the gas"], "method": {"program": "PySCF 2.15.1, with density fitting. Our own code converges most of its orbitals, by direct minimisation, moves the atoms, and does some of its sums in a faster order.", "structures": "Relaxed in ωB97X-D3(BJ) and def2-TZVP (def2-SVP on C and H past 12 atoms), with core potentials beyond Kr, and with diffuse s and p functions for an anion. Differences of its forces gave the harmonic vibrations. Hirshfeld's charges and spins rest on spherical, spin-restricted Hartree–Fock atoms in their ground configurations, with fractional fillings.", "search": "A neutral's shapes, conformers and spins were searched with the learned potential OrbMol-v2, and then with DFT. Each ion was relaxed in its likely spins, first in def2-SVP, from the neutral's structure, from forms that the potential proposed and, with up to 8 atoms, from stretched and bent ones. It's the lowest form that any start reached, even if its bonds changed. Other isomers weren't searched for, and may lie lower.", "energies": "Differences of single points on those structures, with all electrons and scalar relativity (X2C), in x2c-TZVPPall with diffuse s, p and d functions (on H, x2c-TZVPall with a diffuse s). Each electronic state is the lowest found in ωB97X-D3(BJ), and the other methods start from it. Open shells are unrestricted, and so is a singlet where that was found to lower it. The main method is ωB97M-V, whose VV10 term is added after convergence, and B2GP-PLYP is a double hybrid. Each species has the spin that is lowest in ωB97M-V, unless all three other functionals put another lower. PBE0, and r²SCAN more so, tend to spread a hole or an extra electron too widely, which makes such ions too stable. An anion counts only if it holds its electron, in ωB97M-V and at its own structure, since the energy of one that doesn't depends on the basis.", "CCSD(T)": "On BHandHLYP's determinant of the same state, in x2c-QZVPPall with diffuse s to f functions (on H, x2c-TZVPPall with diffuse s and p). The empty orbitals are cut to the natural ones with fillings over about 10⁻⁴, and MP2 adds the rest. The valence is correlated, with the outer core of groups 1 to 12 and the filled d shell of groups 13 and 14. It isn't extrapolated to a complete basis.", "shared_terms": "Every method's value includes the same spin–orbit shift, from two-component X2C with Boettger's screening, in a split-valence basis, with 30% exact and 70% non-collinear Slater exchange, whose spin part is scaled where a transition metal's spin would otherwise change. In tests that scaling itself lowered a state by up to 0.14 eV (2% of an ionisation energy), and which states had it isn't recorded. The shift can also miss much of a degenerate level's lowering, which matters most in small radicals of heavy metals. Adiabatic values and thresholds are for 0 K, with the same unscaled zero-point energies. Vertical ones have none. An affinity is positive where the anion lies below the neutral.", "neutrals_whose_search_was_refined_in_PBE0-D3(BJ)_in_dft": ["PtF"]}, "checks_against_measurements": ["On 24 measured vertical ionisation energies of transition metals' compounds (d⁰ and d¹⁰ halides and oxides, metallocenes and two carbonyls), ωB97M-V is off by a mean of 0.22 eV (2.3%), which passes the limit of 5% that was set beforehand, as do its trends. It had no case like this one, so this counts as unchecked.", "On 23 measured adiabatic ionisation energies of transition metals' compounds (small oxides, carbonyls, Cp compounds and three monofluorides), ωB97M-V is off by a mean of 0.22 eV (2.9%), which passes the limit of 5% that was set beforehand, as do its trends. It had no case like this one, so this counts as unchecked.", "On 36 measured adiabatic electron affinities of transition metals' compounds (mostly oxides and carbonyls, with only two halides), ωB97M-V is off by a mean of 0.20 eV (9.8%), which passes the limit of 12% that was set beforehand, as do its trends. It had no case like this one, so this counts as unchecked.", "On 14 measured vertical detachment energies (two thirds of them of metal halides' closed-shell anions), ωB97M-V is off by a mean of 0.13 eV (2.7%), but that is too few to judge. It gave no value for 1 more. Its mean signed error is -2.0%, and its largest is 0.22 eV. Its differences between related molecules are 17% off, and 5 of the 5 that are clearly not zero have the right sign. The other methods' mean errors are PBE0-D3(BJ) 11.1% on 14, r²SCAN-D4 15.0% on 14, B2GP-PLYP-D3(BJ) 5.4% on 14, CCSD(T) 1.2% on 14.", "On 16 measured thresholds of dissociative ionisation (of halomethanes, three hydrides and three carbonyls), ωB97M-V is off by a mean of 0.25 eV (2.1%), which passes the limit of 3% that was set beforehand, as do its trends. It had no case like this one, so this counts as unchecked.", "Vertical affinities and the other thresholds have no check of their own."], "check_of_the_search": "120 of these molecules, of up to 25 atoms, were drawn at random and calculated again from other starts, with twice the search. Of 63 main-group ones, 59 kept their ionisation energies and adiabatic affinity within 0.05 eV (about 0.5% of an ionisation energy), and in 1 a value changed by over 0.2 eV or only one search found the ion. Of 57 with a transition metal, 54 kept their ionisation energies and adiabatic affinity within 0.05 eV (about 0.5% of an ionisation energy), and in none a value changed by over 0.2 eV or only one search found the ion.", "check_in_a_second_code": "Psi4 1.11 repeated ωB97M-V's single points for 56 small molecules drawn at random, from its own first guess and with no search for the electronic state. Of 99 adiabatic ionisation energies and affinities, 88 agree within 0.02 eV (about 0.2% of an ionisation energy, or 1% of an affinity), and 9 differ by over 0.1 eV. In 8 of those Psi4's total energies are the higher, as they would be if it stopped in a higher state. The median difference is 0.3 meV. ", "doubts": ["Some of these results are doubtful; see the notes after them."], "ionisation": {"vertical_ionisation_energy": {"eV": {"ωB97M-V": 9.96, "PBE0-D3(BJ)": 9.95, "r²SCAN-D4": 9.87, "B2GP-PLYP-D3(BJ)": 10.05, "CCSD(T)": 9.98}, "agreement": "They agree on its sign, and span 0.18 eV (2% of ωB97M-V's).", "of_which_eV": {"spin–orbit": -0.25}}, "adiabatic_ionisation_energy": {"eV": {"ωB97M-V": 9.87, "PBE0-D3(BJ)": 9.85, "r²SCAN-D4": 9.79, "B2GP-PLYP-D3(BJ)": 9.95, "CCSD(T)": 9.9}, "agreement": "They agree on its sign, and span 0.16 eV (2% of ωB97M-V's).", "of_which_eV": {"zero-point": 0.01, "spin–orbit": -0.25}}, "the_ion's_relaxation_from_the_neutral's_structure_in_ωB97M-V_eV": -0.1, "the_orbital_that_is_emptied_in_ωB97M-V": {"percent_on": {"Pt 5d": 76, "F 2p": 23}, "rms_radius_Å": 1.2, "without_that_electron_it_is_a": "triplet"}}, "attachment": {"vertical_electron_affinity": {"eV": {"ωB97M-V": 2.05, "PBE0-D3(BJ)": 2.23, "r²SCAN-D4": 2.48, "B2GP-PLYP-D3(BJ)": 2.38, "CCSD(T)": 2.5}, "agreement": "They agree on its sign, and span 0.45 eV (22% of ωB97M-V's).", "of_which_eV": {"spin–orbit": -0.04}}, "adiabatic_electron_affinity": {"eV": {"ωB97M-V": 2.05, "PBE0-D3(BJ)": 2.22, "r²SCAN-D4": 2.53, "B2GP-PLYP-D3(BJ)": 2.38, "CCSD(T)": 2.5}, "agreement": "They agree on its sign, and span 0.48 eV (23% of ωB97M-V's).", "of_which_eV": {"zero-point": 0.0, "spin–orbit": -0.04}}, "anion's_vertical_detachment_energy": {"eV": {"ωB97M-V": 1.99, "PBE0-D3(BJ)": 2.17, "r²SCAN-D4": 2.47, "B2GP-PLYP-D3(BJ)": 2.33, "CCSD(T)": 2.44}, "agreement": "They agree on its sign, and span 0.48 eV (24% of ωB97M-V's).", "of_which_eV": {"spin–orbit": -0.11}}, "the_ion's_relaxation_from_the_neutral's_structure_in_ωB97M-V_eV": 0.0, "the_extra_electron's_orbital_in_the_relaxed_anion_in_ωB97M-V": {"percent_on": {"Pt 6s": 58, "Pt 5d": 39}, "rms_radius_Å": 1.6, "without_that_electron_it_is_a": "doublet"}}, "breaking": {"a_threshold_is": "The least energy that an electron has to bring, for two parts at rest in their lowest forms. An ion can appear later than that, since no barrier or rate of breaking is calculated, and attachment happens only at the molecule's resonances, which aren't calculated either. A negative threshold means that the step gives out energy. To break a bond into neutrals or an ion pair, an electron usually has to excite the molecule first, which can take several eV more than the energy given. Only the breaks that are listed were calculated, and another, such as one within a ligand or the loss of H2 or HX, may need less.", "breaks": [{"parts": [{"species": "Pt", "name": "platinum atom", "spins": {"Pt": "triplet", "Pt⁺": "doublet", "Pt⁻": "doublet"}, "in_ωB97M-V_eV": {"adiabatic ionisation energy": 8.66, "adiabatic electron affinity": 1.74}}, {"species": "F", "name": "fluorine atom", "spins": {"F": "doublet", "F⁺": "triplet", "F⁻": "singlet"}, "in_ωB97M-V_eV": {"adiabatic ionisation energy": 17.43, "adiabatic electron affinity": 3.34}}], "thresholds": [{"bond dissociation energy at 0 K": "PtF → Pt + F", "eV": {"ωB97M-V": 3.61, "PBE0-D3(BJ)": 3.43, "r²SCAN-D4": 3.61, "B2GP-PLYP-D3(BJ)": 3.42, "CCSD(T)": 3.45}, "agreement": "They agree on its sign, and span 0.19 eV (5% of ωB97M-V's).", "of_which_eV": {"zero-point": -0.04, "spin–orbit": -0.05}}, {"dissociative ionisation": "e⁻ + PtF → Pt⁺ + F + 2 e⁻", "eV": {"ωB97M-V": 12.27, "PBE0-D3(BJ)": 12.42, "r²SCAN-D4": 12.79, "B2GP-PLYP-D3(BJ)": 12.34, "CCSD(T)": 12.31}, "agreement": "They agree on its sign, and span 0.52 eV (4% of ωB97M-V's).", "of_which_eV": {"zero-point": -0.04, "spin–orbit": -0.15}, "dissociation_energy_of_PtF⁺_into_these_in_ωB97M-V_eV": 2.41}, {"dissociative ionisation": "e⁻ + PtF → Pt + F⁺ + 2 e⁻", "eV": {"ωB97M-V": 21.04, "PBE0-D3(BJ)": 20.86, "r²SCAN-D4": 21.13, "B2GP-PLYP-D3(BJ)": 20.79, "CCSD(T)": 20.78}, "agreement": "They agree on its sign, and span 0.35 eV (2% of ωB97M-V's).", "of_which_eV": {"zero-point": -0.04, "spin–orbit": -0.04}, "dissociation_energy_of_PtF⁺_into_these_in_ωB97M-V_eV": 11.17}, {"dissociative attachment": "e⁻ + PtF → Pt⁻ + F", "eV": {"ωB97M-V": 1.87, "PBE0-D3(BJ)": 1.53, "r²SCAN-D4": 1.53, "B2GP-PLYP-D3(BJ)": 1.45, "CCSD(T)": 1.33}, "agreement": "They agree on its sign, and span 0.54 eV (29% of ωB97M-V's).", "of_which_eV": {"zero-point": -0.04, "spin–orbit": -0.09}, "dissociation_energy_of_PtF⁻_into_these_in_ωB97M-V_eV": 3.92}, {"dissociative attachment": "e⁻ + PtF → Pt + F⁻", "eV": {"ωB97M-V": 0.27, "PBE0-D3(BJ)": 0.21, "r²SCAN-D4": 0.32, "B2GP-PLYP-D3(BJ)": 0.07, "CCSD(T)": 0.11}, "agreement": "They agree on its sign, and span 0.25 eV (93% of ωB97M-V's).", "of_which_eV": {"zero-point": -0.04, "spin–orbit": -0.04}, "dissociation_energy_of_PtF⁻_into_these_in_ωB97M-V_eV": 2.32}, {"ion pair": "e⁻ + PtF → Pt⁺ + F⁻ + e⁻", "eV": {"ωB97M-V": 8.94, "PBE0-D3(BJ)": 9.2, "r²SCAN-D4": 9.51, "B2GP-PLYP-D3(BJ)": 8.99, "CCSD(T)": 8.97}, "agreement": "They agree on its sign, and span 0.57 eV (6% of ωB97M-V's).", "of_which_eV": {"zero-point": -0.04, "spin–orbit": -0.15}}]}], "notes": ["In ωB97M-V the lowest dissociative ionisation here is e⁻ + PtF → Pt⁺ + F + 2 e⁻, at 12.27 eV. It's the lowest in the other methods too.", "In ωB97M-V the lowest dissociative attachment here is e⁻ + PtF → Pt + F⁻, at 0.27 eV. It's the lowest in the other methods too."]}, "structures": [{"species": "PtF", "spin": "doublet", "⟨S²⟩_in_ωB97M-V": 0.75, "in_ωB97X-D3(BJ)": {"parts": [{"part": "Pt", "count": 1, "Hirshfeld_charge_e": 0.33, "Hirshfeld_spin": 0.96}, {"part": "F", "count": 1, "distances_Å": {"Pt–F": 1.905}, "Hirshfeld_charge_e": -0.33, "Hirshfeld_spin": 0.04}], "zero_point_energy_eV": 0.037, "harmonic_wavenumbers_cm⁻¹": "591", "atoms_Å": "Pt 0.000 0.000 0.000; F 0.008 0.688 1.776"}}, {"species": "PtF⁺", "spin": "triplet", "⟨S²⟩_in_ωB97M-V": 2.0, "spins_relaxed": ["singlet", "triplet", "quintet"], "electronic_energies_of_other_low_spins_over_this_one_eV": {"singlet": {"ωB97M-V": 0.1, "PBE0-D3(BJ)": 0.14, "r²SCAN-D4": 0.11, "B2GP-PLYP-D3(BJ)": 0.14, "note": "This is a mixture of spins (⟨S²⟩ is 0.57 in ωB97M-V), so the pure singlet's gap may differ much."}}, "starts_relaxed": {"by DFT": 9}, "in_ωB97X-D3(BJ)": {"parts": [{"part": "Pt", "count": 1, "Hirshfeld_charge_e": 1.08, "Hirshfeld_spin": 1.64}, {"part": "F", "count": 1, "distances_Å": {"Pt–F": 1.827}, "Hirshfeld_charge_e": -0.08, "Hirshfeld_spin": 0.36}], "zero_point_energy_eV": 0.043, "harmonic_wavenumbers_cm⁻¹": "700", "atoms_Å": "Pt 0.000 0.000 0.000; F 0.010 0.692 1.691"}}, {"species": "PtF⁻", "spin": "singlet", "spins_relaxed": ["singlet", "triplet"], "electronic_energies_of_other_low_spins_over_this_one_eV": {"triplet": {"ωB97M-V": 0.31, "PBE0-D3(BJ)": 0.28, "r²SCAN-D4": 0.28, "B2GP-PLYP-D3(BJ)": 0.4}}, "starts_relaxed": {"by DFT": 8}, "in_ωB97X-D3(BJ)": {"parts": [{"part": "Pt", "count": 1, "Hirshfeld_charge_e": -0.59}, {"part": "F", "count": 1, "distances_Å": {"Pt–F": 1.925}, "Hirshfeld_charge_e": -0.41}], "zero_point_energy_eV": 0.033, "harmonic_wavenumbers_cm⁻¹": "538", "atoms_Å": "Pt 0.000 0.000 0.000; F 0.010 0.744 1.775"}}], "notes_on_the_results": {"doubts": ["ωB97M-V is 0.54 eV from CCSD(T) for e⁻ + PtF → Pt⁻ + F (and over 0.35 eV for the adiabatic electron affinity, the vertical electron affinity and the anion's vertical detachment energy), so the main value is unsure.", "The spin–orbit shift, which is only rough for a transition metal's ions, is 0.25 eV for the adiabatic ionisation energy (and over 0.1 eV for the anion's vertical detachment energy, the vertical ionisation energy and 2 thresholds).", "The singlet of PtF⁺ lies too close to its triplet to be sure of its spin.", "The singlet of Pt lies too close to its triplet to be sure of its spin."]}, "run_times": ["ωB97X-D3(BJ) relaxations of a neutral species, with its vibrations, and its single points in four functionals and with spin–orbit coupling, and its ions at that structure, its Hartree–Fock orbitals and its dipole in small fields, in PySCF, 3 runs (1 to 2 atoms): 14 to 342 s each on 4 vCPUs (AMD EPYC).", "CCSD(T) in a quadruple-zeta basis, in PySCF, 3 runs (2 atoms): 75 to 232 s each on 8 vCPUs (AMD EPYC).", "ωB97X-D3(BJ) relaxations of a cation, with its vibrations, and its single points in four functionals and with spin–orbit coupling, in PySCF, 3 runs (1 to 2 atoms): 10 to 251 s each on 4 vCPUs (AMD EPYC).", "ωB97X-D3(BJ) relaxations of an anion, with its vibrations, and its single points in four functionals and with spin–orbit coupling, in PySCF, 3 runs (1 to 2 atoms): 13 to 326 s each on 4 vCPUs (AMD EPYC).", "CCSD(T) in a quadruple-zeta basis, in PySCF, 6 runs (1 atoms): 7 to 94 s each on 4 vCPUs (AMD EPYC)."]}